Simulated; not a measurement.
{"step": "CHCHCHCHCCHC* + O* → CCHCHCHCCHC* + OH*", "face": "Rh(111)", "about": "Part of a network of reactions for the thermal atomic layer deposition of Rh on itself. The slab was cut from the crystal at rev-vdW-DF2's lattice (a = 3.811 Å), and is 6.6 Å thick, with its lowest 50% of atoms held. In rev-vdW-DF2's tests of this slab with Cl, CO and an adatom, a finer k-mesh than the energies' moved an energy of adsorption by up to 0.01 eV (0.6%), a wider cell (where the site was the same) by 0.04 eV (2.1%), and more held layers by 0.06 eV (3.0%), where the percentages are of those energies' mean size. The clean slab has no moment in rev-vdW-DF2, but r²SCAN+rVV10 has a magnetic state that is 3 meV an atom lower, which isn't used.", "method": "Plane-wave PAW DFT in our DFT code. rev-vdW-DF2 made the structures and vibrations, from starts that learned potentials proposed, and r²SCAN+rVV10, optB88-vdW and RPBE are single points on those structures. optB88-vdW is close kin to rev-vdW-DF2, so their agreement shows little, and RPBE has no dispersion, so it binds large fragments too weakly. A star marks what is adsorbed. Each fragment is alone in its cell on a clean face, where a film that grows is crowded and rough. Energies are electronic, with no zero-point energy unless they say so. The slab is Rh64, with its lowest 32 atoms held, in a cell of 1.01 nm² by 22.5 Å, with a dipole correction. Its k-mesh is 2×2 shifted for structures and 3×3 shifted for energies, which are extrapolated from a Gaussian smearing of 0.2 eV. Each energy had a search for lower electronic states. rev-vdW-DF2's also tested for a magnet, and the other methods have spin only where it found one. Wavenumbers are with the slab held still, so by the reduced mass the stretch of a bond to one of its atoms is too low, by up to about half where that atom is much the lighter. Reactants and products are each at their lowest found, and apart, from runs that aren't among those timed here. Atoms count as bonded within 1.22 times the sum of their covalent radii plus 0.1 Å, and hollows of different stacking aren't told apart.", "search": "The learned potential PET-MAD began 18 scans and 40 guesses with the bonds half made, and refined the lowest, which it also tried at 24 other places. Another learned potential climbed from 32 copies of the lowest tops. DFT tried 3 of the lowest paths, and a lower one may exist. Moves between sites and conformers are taken to be faster than the step. One calculator jumped between all these structures, which is the likely cause of any warning on its trajectory's energy.", "known_errors": ["Against 15 barriers of small molecules on Ru, Rh, Ir and NiAl, derived from measurements (three are those of functionals that match molecular beams, one of them RPBE), the mean absolute error was 0.41 eV (46% of the mean size) in rev-vdW-DF2, 0.50 (55%) in r²SCAN+rVV10, 0.35 (39%) in optB88-vdW and 0.16 (18%) in RPBE. On average rev-vdW-DF2 put the 7 from the gas 0.56 eV (77%) too low, the 5 splittings on the surface 0.29 eV (31%) too low and the 3 recombinations 0.28 eV (22%) too high. In rev-vdW-DF2, 29 differences between them of over 0.2 eV (0.87 on average) were 58% off, and 86% had the right sign. So rev-vdW-DF2 missed our pass mark (0.2 eV and 25%, with differences under 50% off and 85% right in sign). RPBE met it. Trends between faces are barely tested. No measured case had a halogen, a precursor or a large ligand, or was on Mo or a silicide.", "A random 162 steps were searched again on PET-MAD alone, about three times as hard and from another seed. In rev-vdW-DF2 its top was over 0.1 eV lower (about 14% of a typical barrier) in 24, and that much higher in 11. Only 10 of the lower ones were converged saddles that lead to the products, and those were at most 0.5 eV lower.", "As a test of the program alone, VASP made r²SCAN+rVV10 single points on the same structures for 1099 steps of smaller fragments without spin. Its barriers differed from our DFT code's by a mean 0.004 eV (0.6% of their mean size), and by at most 0.03."], "outcome": "The top is a saddle that was converged on DFT's forces, with a negative curvature along its mode. DFT relaxations from its two sides gave the structures before and after it. Those could stop at 0.05 eV/Å, so either may be a shelf and no true minimum.", "top_above_the_reactants_eV": {"rev-vdW-DF2": 1.43, "r²SCAN+rVV10": 1.46, "optB88-vdW": 1.49, "RPBE": 1.49, "range": "0.06 eV, 4% of their mean size (0.06 eV without RPBE)"}, "reaction_energy_eV": {"rev-vdW-DF2": 0.11, "r²SCAN+rVV10": 0.0, "optB88-vdW": 0.15, "RPBE": 0.17, "range": "0.17 eV, 158% of their mean size (0.15 eV without RPBE)", "signs": "too near zero to tell"}, "rates": {"about": "By transition-state theory, at kT/h over the highest in free energy of the top and the two sides, with no tunnelling, diffusion or count of equivalent paths. Where two fragments meet, a constant is per site, and is to be multiplied by both coverages. The adsorbate's atoms vibrate harmonically on a rigid slab, with imaginary modes and those under 50 cm⁻¹ raised to that, which understates the entropy of what is loosely bound.", "°C": [200, 300, 400], "forward": {"rev-vdW-DF2_zero_point_change_to_the_top_eV": -0.15, "rev-vdW-DF2_prefactor_over_the_top_at_300_°C_per_s": "1.8e+13", "log10_rate_constant_per_s": {"rev-vdW-DF2": [-0.5, 2.0, 3.7], "r²SCAN+rVV10": [-0.8, 1.7, 3.5], "optB88-vdW": [-1.1, 1.5, 3.3], "RPBE": [-1.1, 1.5, 3.3], "range": [0.6, 0.5, 0.4], "range_without_RPBE": [0.6, 0.5, 0.4]}}, "backward": {"rev-vdW-DF2_zero_point_change_to_the_top_eV": -0.15, "rev-vdW-DF2_prefactor_over_the_top_at_300_°C_per_s": "5.8e+12", "log10_rate_constant_per_s": {"rev-vdW-DF2": [0.3, 2.5, 4.0], "r²SCAN+rVV10": [-1.2, 1.2, 3.0], "optB88-vdW": [0.1, 2.3, 3.9], "RPBE": [0.3, 2.5, 4.1], "range": [1.5, 1.3, 1.1], "range_without_RPBE": [1.5, 1.3, 1.0]}}}, "in_rev-vdW-DF2": {"apart": {"CHCHCHCHCCHC*": "C to 3 Rh; C to 1 Rh (×4); C to 2 Rh (×2)", "O*": "O to 3 Rh", "CCHCHCHCCHC*": "C to 3 Rh (×2); C to 1 Rh (×4); C to 2 Rh", "OH*": "O to 3 Rh"}, "along_the_path": {"before": {"eV_against_the_top_on_the_structures_mesh": -1.08, "parting_C11–H12_Å": 1.1, "forming_H12–O13_Å": 2.28, "bonded": "C to 3 Rh (×2); C to 1 Rh (×4); C to 2 Rh; O to 3 Rh"}, "top": {"eV_against_the_top_on_the_structures_mesh": 0.0, "parting_C11–H12_Å": 1.41, "forming_H12–O13_Å": 1.28, "bonded": "C to 3 Rh (×2); C to 1 Rh (×4); C to 2 Rh; O to 3 Rh"}, "after": {"eV_against_the_top_on_the_structures_mesh": -1.1, "parting_C11–H12_Å": 2.79, "forming_H12–O13_Å": 0.98, "bonded": "C to 3 Rh (×2); C to 1 Rh (×4); C to 2 Rh; O to 2 Rh"}}, "at_the_top": {"bonds_to_the_slab_Å": {"C1–Rh(s)": [1.95, 1.97, 2.11], "C2–Rh(s)": [2.18], "C4–Rh(s)": [2.05, 2.18], "C5–Rh(s)": [2.17], "C7–Rh(s)": [2.5], "C9–Rh(s)": [2.15], "C11–Rh(s)": [1.99, 2.09, 2.22], "O13–Rh(s)": [2.03, 2.18, 2.19]}, "own_bonds_Å": {"C1–C2": 1.43, "C2–C4": 1.44, "C4–C5": 1.45, "C5–C7": 1.42, "C7–C9": 1.45, "C9–C11": 1.43}, "bader_charge_e": -1.36, "bader_charges_e": {"C1": -0.33, "C2": -0.05, "C4": -0.17, "C5": -0.07, "C7": -0.05, "C9": -0.06, "C11": -0.42, "O13": -0.86}, "work_function_eV": {"clean": 5.43, "with_it": 4.58}, "d_band_centre_of_the_bonded_atoms_when_clean_eV": -1.77, "largest_move_of_a_slab_atom_Å": 0.25, "wavenumbers_cm-1": "1699i 137 205 230 264 270 313 328 390 423 428 442 462 469 502 540 546 609 769 783 808 832 877 900 948 1043 1119 1134 1163 1186 1273 1295 1348 1375 1405 3011 3014 3032 3074", "structure_Å": "C1 0.00 0.00 1.29; C2 -1.08 0.39 2.13; H3 -0.95 1.13 2.94; C4 -2.38 -0.07 1.73; C5 -3.59 0.57 2.23; H6 -3.49 1.51 2.78; C7 -4.83 -0.12 2.33; H8 -5.65 0.41 2.81; C9 -4.99 -1.54 2.15; H10 -5.77 -2.04 2.73; C11 -3.98 -2.30 1.47; H12 -3.29 -3.47 1.86; O13 -2.63 -4.49 1.47; Rh(s) 1.34 0.86 0.14; Rh(s) 0.02 -1.52 0.07; Rh(s) -1.42 0.95 0.05; Rh(s) -2.67 -1.45 0.24; Rh(s) -4.15 0.90 0.16; Rh(s) -5.48 -1.47 0.06; Rh(s) -4.14 -3.84 0.05; Rh(s) -2.76 -6.16 0.05; Rh(s) -1.34 -3.80 0.07"}}, "run_times": ["a search for a fragment's poses with the learned potential PET-MAD (76 atoms): 562 s on 16 vCPUs (AMD EPYC).", "a search for a step's saddles with the learned potential PET-MAD (77 atoms): 1,543 s on 16 vCPUs (AMD EPYC).", "rev-vdW-DF2 search for a saddle and its ends in our DFT code, with the learned potential PET-MAD choosing the steps, 2 runs (77 atoms): 440 to 1,233 s each on 16 vCPUs (Intel Xeon).", "rev-vdW-DF2 relaxation of a slab in our DFT code (64 atoms): 27 s on 16 vCPUs (AMD EPYC).", "rev-vdW-DF2 single point on a slab in our DFT code, with a search for lower electronic states, 3 runs (64 to 77 atoms): 21 to 254 s each on 16 vCPUs (AMD EPYC).", "r²SCAN+rVV10 single point on a slab in our DFT code, with a search for lower electronic states, 2 runs (64 to 77 atoms): 103 to 486 s each on 16 vCPUs (AMD EPYC, Intel Xeon).", "optB88-vdW single point on a slab in our DFT code, with a search for lower electronic states, 2 runs (64 to 77 atoms): 43 to 158 s each on 16 vCPUs (AMD EPYC, Intel Xeon).", "RPBE single point on a slab in our DFT code, with a search for lower electronic states, 2 runs (64 to 77 atoms): 26 to 51 s each on 16 vCPUs (AMD EPYC).", "searches for saddles and their ends with a learned potential, and not DFT (77 atoms): 11 s on one shared H100.", "rev-vdW-DF2 force constants of an adsorbate by finite differences in our DFT code, 3 runs (77 atoms): 324 to 604 s each on 16 vCPUs (AMD EPYC, Intel Xeon)."]}